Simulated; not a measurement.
{"formula": "TlNbTeO6", "space_group": "Ima2", "property": "effective masses", "method": {"name": "r²SCAN without spin–orbit coupling or phonons, as the bare bands' conductivity masses, averaged over each edge's carriers at 300 K", "program": "The DFT code and BoltzTraP2 26.3.1", "known_error": "We have no test on bands as narrow as its holes', whose masses depend strongly on the functional, and whose real carriers often hop as small polarons, while in our tests the electrons' masses of 12 semiconductors were 8% off HSE06's."}, "notes": ["A carrier's mass is the harmonic mean over directions.", "The distance to the next band is the least at one k-point, among the states within 0.1 eV of the edge.", "Coordinates of k are in the reciprocal axes of the conventional cell.", "The remaining notes are on the crystal's structure and ground state.", "In a wide-gap oxide of Ti, V, Nb, Ta, Mo or W, the gap in r²SCAN is typically 0 to 15% below the measured edge of absorption, by our tests."], "caution": "Some of these results are doubtful; see the notes after them.", "structure": {"cell": {"a": 7.218, "b": 10.221, "c": 7.446}, "sites": [["Tl", "4b", 0.25, 0.1224, 0], ["Nb", "4b", 0.25, 0.739, 0.1992], ["Te", "4a", 0, 0, 0.4255], ["O", "4b", 0.25, 0.0717, 0.4201], ["O", "4b", 0.25, 0.6818, 0.4306], ["O", "8c", 0.0554, 0.6226, 0.1088], ["O", "8c", 0.056, 0.6229, 0.7412]], "relaxed_in": "r²SCAN", "starting_structure": "a calculated one from the Materials Project"}, "values": {"electron_mass_mₑ": 1.3, "electron_masses_by_direction_mₑ": {"along b": 0.76, "along a": 1.4, "along c": 3.0}, "electron_density_of_states_mass_mₑ": 1.5, "effective_density_of_conduction_states_at_300_K_per_cm3": 4.6e+19, "conduction_bottom_at": "Γ", "distance_to_the_next_conduction_band_eV": 1.2, "hole_mass_mₑ": 3.0, "hole_masses_by_direction_mₑ": {"along c": 1.5, "along b": 4.9, "along a": 8.7}, "hole_density_of_states_mass_mₑ": 5.8, "effective_density_of_valence_states_at_300_K_per_cm3": 3.5e+20, "valence_top_at": "near k = (0, 0, 0.66)", "distance_to_the_next_valence_band_eV": 0.0}, "ground_state": {"method": "r²SCAN", "program": "dft", "energy_above_hull_meV_per_atom": 0, "magnetic_order": "none"}, "notes_on_the_results": {"notes": ["HSE06 puts the valence top at zone-boundary point k = (0, 1, 0), so the holes' masses may differ from these."]}, "run_times": {"this_property": ["r²SCAN single point with band energies, 6 runs (18 atoms, 45 k-points): from 5 s (bands at 38 k-points) to 51 s (bands at 320 k-points) on 16 vCPUs, summing to 2.3 min.", "r²SCAN single point with band energies (18 atoms, 45 k-points, bands at 1 k-point): 15 s on 4 vCPUs (Intel Xeon).", "BoltzTraP2, band interpolation and Boltzmann transport (18 atoms, 6 bands, 548 irreducible k-points): 12 s on 4 vCPUs (AMD EPYC).", "Together these used 39 vCPU-minutes."]}}